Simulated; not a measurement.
{"formula": "Pt2CuAg", "space_group": "R-3m", "property": "optical response and colour of a metal", "method": {"name": "r²SCAN", "program": "dft", "known_error": "In our tests on 21 metals, its reflectance near 633 nm missed the measured one by 4 percentage points in the median, but by 19 to 28 in copper, TiN and AuAl₂, and in an earlier test by 38 in VN."}, "notes": ["The spectrum is that of independent particles, without local fields or spin–orbit coupling. The free electrons' damping isn't calculated, but taken as 0.1 eV. The transitions between bands are smeared by 0.1 eV, and their lifetimes, which would smooth peaks and dips, are left out.", "A reflectance is a flat surface's at normal incidence, and the colour is that of its mirror reflection in daylight. They and ε are means over polarisations. The film is free-standing and has that mean ε, and the sunlight is AM1.5G. The sphere is far smaller than the wavelength, and a value for a range is a mean over photon energy.", "r²SCAN puts the filled d bands of Cu and Ag too high, so any transitions from them begin too low, in a true metal by some tenths of an eV.", "The lowest plasmon is taken as the first energy at which ε₁ rises through zero with an ε₂ under 2, or under 5 if that zero is sharp. The strongest peak of energy loss can lie far higher. Over 8 eV ε₁ often grazes zero, so the plasmon can be many eV wide, and another zero could have counted. Its energy hasn't been tested against measurement."], "structure": {"cell": {"a": 2.76, "c": 26.96}, "sites": [["Pt", "6c", 0, 0, 0.256], ["Cu", "3a", 0, 0, 0], ["Ag", "3b", 0, 0, 0.5]], "relaxed_in": "r²SCAN", "starting_structure": "a calculated one from the Alexandria database"}, "values": {"unscreened_plasma_energy_of_free_electrons_eV": 7.0, "least_unscreened_plasma_energy_over_polarisations_eV": 5.13, "polarisation_of_plasmon_and_onset": "across c", "lowest_plasmon_eV": 23.6, "interband_onset_eV": null, "reflectance_percent": {"450 nm": 57, "550 nm": 61, "633 nm": 65, "650 nm": 66}, "permittivity_at_633_nm": {"ε1": -9.8, "ε2": 16}, "interband_ε2": {"0.5 eV": 42, "0.75 eV": 44, "1 eV": 36, "1.25 eV": 26, "1.5 eV": 20, "2 eV": 15, "3 eV": 10, "5 eV": 5.2}, "plasmonic_quality_−ε1/ε2_at_633_nm": 0.61, "colour_CIELAB": {"L*": 83, "a*": 1, "b*": 4, "C*": 4}, "sunlight_absorbed_by_an_opaque_piece_percent": 30, "daylight_through_a_10_nm_film_percent": 27, "width_of_hyperbolic_range_eV": 0.0, "absorption_of_a_small_sphere_in_water_um2_per_um3": {"400 to 700 nm": 19, "700 to 1350 nm": 3.6}, "mean_interband_ε2_from_800_to_2500_nm": 34}, "ground_state": {"method": "r²SCAN", "program": "dft", "energy_above_hull_meV_per_atom": 2, "magnetic_order": "none"}, "notes_on_the_results": {"notes": ["The free electrons' plasma energy is 7.00 eV (7.8 across c and 5.1 along c). The plasmon is given for light polarised across c, where the crystal conducts best. That polarisation's ε₁ first rises through zero at 5.58 eV, but with an ε₂ of 4.8 that is too damped to count as a plasmon. With such a loss a zero counts only if its width is under a fifth of its energy, and this one's width is more than that energy. The lowest zero that is sharp, or has little loss, is the plasmon at 23.60 eV.", "Up to 8 eV, the mean ε₂ of the transitions between bands has a local peak of 44 at 0.7 eV. For light polarised across c, the ε₂ of the transitions between bands is already over 1 at 0.3 eV, the lowest energy that is looked at, so no onset is given. A clear window, in which it stays under 1 just above the plasmon, is looked for only where the plasmon lies under 5 eV.", "At 633 nm, depending on the polarisation, it reflects 66% across c and 64% along c, a contrast of 3 points by the unrounded values.", "The absorption of a small sphere of it in water has no strong, clear peak between 0.5 and 5 eV, but rises to 84 μm² per μm³ by 5 eV. The sphere's plasmon needs ε₁ near −3.5 and a small ε₂.", "From 6.62 eV to 8 eV, the highest that is looked at, ε₁ is negative for one polarisation and positive for another, and that is the widest of several such stretches. But to count as hyperbolic it has to be larger in size than ε₂ in both, and no such range is 0.05 eV wide. Within that stretch it comes nearest at 6.88 eV, where ε is −0.33 + 4.8i across c and 0.34 + 4.0i along c."]}, "run_times": {"this_property": ["r²SCAN single point with independent-particle optics (4 atoms, 1,024 k-points, 29 empty bands, k·p interpolation between the k-points): 16 min on 4 vCPUs (AMD EPYC)."]}}